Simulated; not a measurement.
{"material": "amorphous Si₆₁Al₂₇B₁₂ oxide", "nominal_atomic_percent": {"Al": 9.63, "B": 4.28, "O": 64.35, "Si": 21.75}, "how_its_cells_were_made": "The learned potential PET-MAD-S 1.6 cooled 6 melts of about 101 atoms (starting temperature 4400 to 4500 K) at 120 K/ps, with its pressure corrected to DFT's, to 45% of their starting temperature, and then to 300 K in a few ps. VASP, in r²SCAN+rVV10 without spin, then relaxed each glass's atoms and volume at 0 K. Springs kept the hot anions from pairing. So fast a quench leaves more disorder than a real glass has, and the composition may really crystallise or unmix.", "cell": "Number 6 of 6. One cell's values scatter about the glass's.", "atoms_in_the_cell": {"Al": 9, "B": 5, "O": 65, "Si": 22}, "structure": {"method": "A learned potential's quench, last relaxed in r²SCAN+rVV10 by our DFT code.", "cubic_cell_side_angstrom": 11.402, "positions_angstrom": {"Al": [[3.39, 0.2, 11.09], [10.91, 1.25, 9.09], [3.06, 0.74, 3.07], [2.49, 4.31, 9.22], [8.4, 2.03, 2.02], [8.8, 8.36, 0.57], [1.87, 10.31, 1.53], [11.35, 7.99, 5.93], [1.28, 5.89, 6.96]], "B": [[10.28, 2.35, 0.91], [0.65, 3.1, 10.91], [6.78, 7.33, 4.89], [8.51, 3.73, 4.33], [8.28, 4.23, 7.95]], "O": [[1.86, 3.56, 10.62], [0.88, 4.98, 8.44], [2.38, 10.51, 3.4], [8.34, 7.61, 10.46], [3.53, 7.7, 10.53], [2.49, 9.97, 11.28], [10.99, 0.32, 10.53], [7.9, 10.11, 6.22], [3.11, 3.22, 5.14], [10.69, 5.73, 10.34], [3.88, 7.52, 7.96], [9.61, 4.59, 8.18], [7.74, 3.08, 8.42], [7.55, 5.09, 7.19], [7.16, 0.22, 4.17], [4.87, 10.54, 8.43], [9.89, 1.05, 1.37], [7.49, 8.23, 1.7], [2.9, 1.11, 9.71], [7.33, 1.2, 6.64], [9.46, 4.73, 4.62], [0.2, 10.47, 1.43], [8.82, 2.71, 3.54], [0.9, 7.8, 10.78], [3.26, 8.02, 4.19], [6.25, 8.23, 4.04], [5.07, 11.36, 10.93], [0.31, 5.79, 3.4], [5.92, 7.0, 9.54], [2.99, 3.12, 7.91], [2.79, 0.48, 1.33], [10.23, 7.41, 1.0], [5.39, 10.94, 5.89], [6.66, 9.52, 9.97], [7.26, 3.86, 4.88], [8.01, 7.56, 5.45], [1.85, 3.83, 2.77], [2.82, 5.31, 6.6], [10.01, 8.6, 6.73], [2.1, 8.5, 2.17], [11.05, 3.1, 9.83], [6.94, 0.66, 9.18], [6.9, 1.25, 1.82], [1.74, 1.53, 3.86], [3.19, 9.65, 6.55], [9.24, 3.17, 0.9], [7.66, 8.16, 7.95], [6.08, 6.19, 5.23], [9.23, 10.04, 0.36], [0.21, 2.62, 0.68], [0.53, 3.74, 5.04], [1.41, 7.67, 7.0], [0.89, 5.65, 0.9], [5.19, 4.07, 6.53], [0.65, 8.79, 4.6], [3.8, 5.36, 9.42], [2.08, 9.23, 8.9], [4.71, 1.01, 3.36], [2.94, 6.04, 2.45], [3.33, 0.77, 7.05], [0.9, 1.41, 8.06], [4.82, 7.89, 1.92], [9.43, 1.12, 8.26], [11.3, 6.13, 5.87], [5.81, 10.24, 2.38]], "Si": [[6.97, 11.32, 5.72], [10.43, 11.06, 0.51], [6.19, 8.67, 2.47], [2.01, 9.02, 3.85], [2.22, 8.63, 10.4], [3.6, 3.93, 6.48], [1.78, 3.05, 4.2], [8.41, 8.62, 6.62], [10.81, 4.64, 9.21], [2.48, 1.48, 8.23], [2.7, 8.53, 7.58], [11.32, 6.71, 0.11], [7.18, 8.06, 9.5], [11.02, 5.03, 4.65], [4.35, 6.86, 9.39], [7.89, 1.47, 8.14], [6.52, 4.81, 5.96], [1.48, 5.33, 2.35], [3.45, 7.54, 2.62], [6.11, 0.36, 2.9], [5.92, 10.9, 9.66], [4.25, 10.84, 6.99]]}}, "density": {"method": "The volume that VASP's r²SCAN+rVV10 gave after the learned potential's quench.", "known_error": "It was 4% from the measured density (root mean square) in 45 oxide glasses and dense films.", "g_per_cm3": 2.19}, "thermal_conductivity": {"method": "Calculated by the harmonic theory of Allen and Feldman, in r²SCAN+rVV10 without spin, by our plane-wave PAW DFT code. That relaxed the cell's atoms again at its volume, to 0.003 eV/Å, and found its force constants by perturbation theory, at 500 eV and Γ. They were interpolated to 4×4×4 wavevectors, with the long-ranged forces of the Born charges. A mode's diffusivity sums its couplings to the others by the heat flux, and we gave that sum's delta function a Gaussian's standard deviation of 1.5 meV, which is four spacings of the lower half of the modes. The modes have Bose–Einstein statistics, and the structure is frozen at every temperature. Anharmonicity, the long free paths of sound waves, any electrons' heat and a film's interfaces are left out.", "known_error": "It usually reads low, and it failed its check on films. For about 55 bulk oxide glasses at room temperature, it gave a median 0.8 of the measured value, and 0.65 to 1.1 for eight in ten. About a quarter of those were measured as diffusivities, which we multiplied by our own heat capacities. For 19 oxide and nitride films the median was 0.8 too, but that range was 0.5 to 1.6, and it predicted the changes between one laboratory's films no better than assuming none. In–Zn and In–Ga–Zn oxides read 0.45 to 0.75, and no oxide of Hf or Zr could be checked. Other temperatures are nearly unchecked, and the cold values can be much lower still, as Si₃N₄'s was at 100 K.", "at_300_k_w_per_m_k": 0.828, "along_x_y_and_z_at_300_k_w_per_m_k": [0.989, 0.784, 0.712], "by_temperature_w_per_m_k": {"100 K": 0.419, "150 K": 0.577, "200 K": 0.687, "250 K": 0.768, "300 K": 0.828, "400 K": 0.911, "500 K": 0.962, "600 K": 0.996}}, "dielectric_response": {"method": "Perturbation theory in r²SCAN+rVV10 by our DFT code, on a shifted 2×2×2 mesh, with the ions' part from the harmonic modes at Γ. One soft mode can dominate that part in a cell.", "known_error": "These weren't themselves checked against measurements. In 356 oxide cells both constants were a median 2% above those of a method in VASP, whose static constant erred by about 25% against measured oxides. That one was 1.6 to 1.8 times too high for five of nine films with much La or Zr, and only 0.4 to 0.6 of the four highest measured constants, those of Nb₂O₅, SrTa₂O₆, LaLuO₃ and a bismuth borate.", "electronic_dielectric_constant": 2.17, "static_dielectric_constant": 3.96, "mean_born_charges_e": {"Al": 2.65, "B": 2.15, "O": -1.6, "Si": 3.15}}, "run_times": ["r²SCAN+rVV10 relaxation, perturbation theory with a field and Allen–Feldman sums in our DFT code (101 atoms): 438 s on 16 vCPUs (AMD EPYC)."]}